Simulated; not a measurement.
{"formula": "AgBiMnCl6", "space_group": "P-31c", "property": "magnetic ordering temperature, exchange couplings and magnons", "method": {"name": "r²SCAN+U+rVV10 (U = 1.7 eV on Mn) fit to collinear orders' energies, with a classical Monte Carlo", "program": "The DFT code and UppASD 6.0.2", "known_error": "On oxides and fluorides with a U it was mostly too low, and came within a quarter of the measured ordering temperature for 7 of 9 in our first test but only 1 of 11 in a second, where it gave 0.1 to 2 times the measured one, and it was far too high for a ferromagnetic iodide."}, "notes": ["The couplings are from the energies of collinear orders, with the relaxed crystal held. 9 runs were made, in cells of up to 36 atoms. The k-meshes have 40 to 75 points.", "The Curie–Weiss temperature is much rougher than an ordering temperature, and can have the wrong sign where couplings compete.", "A coupling's neighbours are the number of such pairs that an atom of its first site has, on average.", "With the same couplings, quantum spins S would have mean-field and Curie–Weiss temperatures (S + 1)/S times as large as these classical ones.", "With a U the couplings and magnons may still be too strong. Classical spins order too low, which can hide that in the temperature.", "The values leave out spin–orbit coupling.", "The remaining notes are on the crystal's structure and ground state.", "In our tests on five chlorides and bromides, the gap in r²SCAN with a U was up to 1.5 eV too narrow.", "With spin–orbit coupling a gap in r²SCAN+U+rVV10 is usually too narrow, so it needn't be nearer the real one than the gap without.", "r²SCAN+U+rVV10 can choose the wrong magnetic order, or give one to a crystal that really has none."], "caution": "Some of these results are doubtful; see the notes after them.", "values": {"neel_temperature_K": 1.2, "mean_field_temperature_K": 3.0, "curie_weiss_temperature_K": -6.0, "model_keeps_the_order": true, "magnon_bandwidth_meV": null, "mean_spins_with_what_they_induce_μB": {"Mn": 5.0}, "chief_couplings": [{"pair": "Mn–Mn", "distance_Å": 6.66, "neighbours": 6, "spins": "parallel", "J_meV": -0.06}, {"pair": "Mn–Mn", "distance_Å": 7.05, "neighbours": 6, "spins": "opposed", "J_meV": -0.2}, {"pair": "Mn–Mn", "distance_Å": 9.7, "neighbours": 6, "spins": "opposed", "J_meV": 0.01}]}, "structure": {"cell": {"a": 6.663, "c": 11.822}, "sites": [["Ag", "2b", 0, 0, 0], ["Bi", "2c", "1/3", "2/3", 0.25], ["Mn", "2d", "2/3", "1/3", 0.25], ["Cl", "12i", 0.0208, 0.3558, 0.6259]], "relaxed_in": "r²SCAN+U+rVV10 (U = 1.7 eV on Mn)", "starting_structure": "a calculated one from the Alexandria database"}, "ground_state": {"method": "r²SCAN+U+rVV10", "program": "dft", "energy_above_hull_meV_per_atom": 11, "magnetic_order": "antiferromagnetic"}, "notes_on_the_results": {"notes": ["They are fitted to E = −Σ J e·e over pairs of unit vectors, so a positive J favours parallel spins. There are 3 couplings, out to 9.7 Å, which take in those of longer bonds. The fit misses the energies by 0.00 meV per spin, where those energies span 1.2 meV per spin.", "All of one atom's couplings add up to: Mn +0.78 meV. In such a sum each counts as positive where it favours this order. In the model, parallel spins lie 1.2 meV per spin above this order, with the structure held.", "Cooled in UppASD, the model ends in a spiral or canted state, under 0.01 meV per spin below this order. That gain is only 0.6% of the cooled state's energy. In that state the Mn–Mn pairs at 6.66 Å that are parallel in this order have a mean cosine of +0.75, and the Mn–Mn pairs at 7.05 Å that are opposed in this order have a mean cosine of −0.91. That is so near to this order that it counts as the same.", "In one direction its order has next to no stiffness, since its layers or chains are hardly coupled or since couplings cancel, and a lone layer or chain of such spins never quite orders. So the Monte Carlo's figure is only an estimate: the temperature at which the order spreads across the finite sample that was simulated, or across one of its layers. Whether and where the real crystal orders would depend on its anisotropy and on quantum fluctuations, which are left out. Couplings that oppose this order cancel 35% of those that favour it. The Monte Carlo's figure is sensitive to errors in that share.", "Since this order isn't stable in the model, it has no magnons."]}, "run_times": {"this_property": ["r²SCAN+U+rVV10 single point, 8 runs (spin-polarised): from 49 s (18 atoms, 75 k-points) to 5.2 min (36 atoms, 45 k-points) on 4 vCPUs (Intel Xeon), summing to 26 min.", "r²SCAN+U+rVV10 single point (36 atoms, 40 k-points, spin-polarised): 2.2 min on 16 vCPUs (Intel Xeon).", "UppASD, classical Heisenberg Monte Carlo temperature scan with the model's ground state (2 spins and 18 couplings per cell, supercells of some thousands of spins): 23 s on 16 vCPUs (AMD EPYC).", "Together these used 2.4 vCPU-hours."]}}